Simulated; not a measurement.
{"material": "amorphous Al₉₅La₅ oxide", "family": "amorphous high-κ oxides", "design": {"base": "Al", "second": "La", "second_percent": 5, "third": null, "third_percent": 0, "fourth": null, "fourth_percent": 0, "nitrogen": 0}, "nominal_atomic_percent": {"Al": 38.0, "La": 2.0, "O": 60.0}, "method": "The learned potential PET-MAD-S 1.6 cooled 6 melts of about 100 atoms (starting temperature 3100 to 3600 K) at 68 to 80 K/ps, with its pressure corrected to DFT's, to 45% of their starting temperature, and then to 300 K in a few ps. r²SCAN+rVV10 then relaxed each glass's atoms and volume at 0 K. Springs kept the hot anions from pairing. So fast a quench leaves more disorder than a real glass has, and the composition may really crystallise or unmix. VASP then calculated the cells in r²SCAN+rVV10 at one k-point, without spin. A cell counts as relaxed if no force is over 0.15 eV/Å. A learned potential proposes how the ions follow a strain or a field, and directions in which it slides are pinned. That can leave one cell's modulus a fifth too high. The moduli are Voigt's averages, an upper bound. Neighbours are counted within 1.32 times the cation's usual distance to its three nearest anions, and their means are over the cations. The mean bond length averages each kind of bond's median. The formation energy is from the elements' crystals and molecules, whose runs had their own cutoff and k-meshes, with no correction. ε∞ and the Born charges are plain r²SCAN's. The spectrum is VASP's r²SCAN+U, with a U of 3 eV on La's 4f shell, in Dudarev's form. It is of independent electrons on a 2×2×2 mesh, with the empty bands raised by HSE06's shift from r²SCAN+U's levels. Tauc's line is fitted where α is 30,000 to 200,000 per cm, and no gap is given where it ends well below the cells' lowest transitions. The index is at 633 nm, from ε∞ in a finite field, with that spectrum's dispersion.", "check_against_measurements": {"summary": "Against measurements on dense films and bulk glasses of oxides and oxynitrides, this method's mean error, and its root-mean-square error in a change, were: density 1% low and 5% (45 cases); Young's modulus 18% low and 21% (29 cases); index 1% high and 3% (34 cases); dielectric constant κ 3% low and 37% (76 cases); Tauc gap 13% low and 23% (31 cases, and 1 with no value). Over amorphous materials of all sorts, they were 1% high and 2% for 50 bond lengths, and 1% high and 13% for 53 coordination numbers. No formation energy or thermal conductivity was compared. Those cases had no U on La, so the Tauc gap and the index with it haven't been compared with measurements.", "properties": {"density": {"bar": "met", "least_change_taken_as_resolved": "12%"}, "Young's modulus": {"bar": "missed, with an error in a change of 21% (23% among films), against a bar of 11% and 64% for predicting no change", "least_change_taken_as_resolved": "26%"}, "refractive index": {"bar": "missed, with an error in a change of 4.1% among films, against a bar of 3.5% and 19% for predicting no change", "least_change_taken_as_resolved": "7%"}, "dielectric constant κ": {"bar": "missed, with an error in a change of 37% (45% among films), against a bar of 15% and 90% for predicting no change", "least_change_taken_as_resolved": "57%"}, "Tauc gap": {"bar": "missed, with an error in a change of 23%, against a bar of 9% and 39% for predicting no change", "least_change_taken_as_resolved": "26%"}, "mean bond length": {"bar": "missed, with an error in a change of 2.7% among films, against a bar of 2% and 22% for predicting no change", "least_change_taken_as_resolved": "4%"}, "mean coordination number": {"bar": "missed, with an error in a change of 13% (15% among films), against a bar of 10% and 69% for predicting no change", "least_change_taken_as_resolved": "17%"}}}, "density_g_per_cm3": {"mean": 3.397, "standard_error": 0.026, "cells": 6}, "youngs_modulus_gpa": {"mean": 145.207, "standard_error": 4.63, "cells": 6}, "refractive_index": {"mean": 1.694, "standard_error": 0.006, "cells": 4}, "static_dielectric_constant": {"mean": 9.292, "standard_error": 0.427, "cells": 4}, "tauc_gap_ev": {"mean": 5.801, "standard_error": 0.035, "cells": 4}, "mean_coordination": {"mean": 4.775, "standard_error": 0.031, "cells": 6}, "mean_bond_length_angstrom": {"mean": 1.87, "standard_error": 0.004, "cells": 6}, "formation_energy_ev_per_atom": {"mean": -3.251, "standard_error": 0.005, "cells": 6}, "reuss_lower_bound_on_youngs_modulus_gpa": 127.694, "neighbours": {"Al": {"O": {"number": 4.618, "median_distance_angstrom": 1.812}}, "La": {"O": {"number": 7.75, "median_distance_angstrom": 2.529}}, "O": {"Al": {"number": 2.925, "median_distance_angstrom": 1.812}, "La": {"number": 0.258, "median_distance_angstrom": 2.529}}}, "spectrum": {"note": "Near and below the gap it includes the defect states that so fast a quench leaves.", "photon_energy_ev": [4.8, 5.3, 5.8, 6.3, 6.8, 7.3, 7.8, 8.3, 8.8], "epsilon_2": [0.0, 0.002, 0.034, 0.109, 0.234, 0.492, 0.79, 1.108, 1.427]}, "notes_on_the_results": {"remarks": ["HSE06's highest filled and lowest empty levels at Γ, which may be a defect's, lie 5.54, 5.67, 5.56, 5.04 eV apart in the cells. It puts the six levels on each side of the gap 1.19 eV further apart, on average, than r²SCAN+U does.", "Tauc's line is fitted to the cells' mean r²SCAN+U spectrum of independent electrons, raised by that much, where α is 30,000 to 200,000 cm⁻¹. α first reaches 10,000 cm⁻¹ at 6.15 eV and 100,000 cm⁻¹ at 7.45 eV.", "The cells' own indices are 1.685, 1.696, 1.711, 1.685, and those cells' mean density is 3.381 g/cm³."]}, "run_times": ["melt and quench on the learned potential PET-MAD-S 1.6 (with VASP's single points, to correct its pressure), 6 runs (100 atoms): 5,268 to 6,726 s each on 4 vCPUs (AMD EPYC).", "r²SCAN+rVV10 relaxation in VASP, 6 runs (100 atoms): 219 to 468 s each on 16 vCPUs (AMD EPYC, Intel Xeon).", "r²SCAN response to a field in VASP, 4 runs (100 atoms): 762 to 1,388 s each on 16 vCPUs (AMD EPYC, Intel Xeon).", "r²SCAN+rVV10 force constants in VASP, 4 runs (100 atoms): 402 to 619 s each on 16 vCPUs (AMD EPYC, Intel Xeon).", "r²SCAN+rVV10 elastic constants in VASP, 6 runs (100 atoms): 401 to 1,334 s each on 16 vCPUs (AMD EPYC, Intel Xeon).", "HSE06 levels in VASP, 4 runs (100 atoms): 90 to 177 s each on 16 vCPUs (AMD EPYC, Intel Xeon).", "r²SCAN+U levels in VASP, 4 runs (100 atoms): 109 to 234 s each on 4 vCPUs (AMD EPYC, Intel Xeon).", "r²SCAN+U optical spectrum in VASP, 4 runs (100 atoms): 364 to 645 s each on 16 vCPUs (AMD EPYC, Intel Xeon)."]}